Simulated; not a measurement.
{"formula": "Ca2(SO3)2·H2O", "space_group": "Pbcn", "property": "orbital make-up of the electronic states", "method": {"name": "r²SCAN, with Löwdin's projections of the states", "program": "our DFT code", "known_error": "In our tests on 61 crystals, our DFT code and VASP agreed within 0.05 eV on a centre and 1 point on a share nine times in ten, but another choice of orbitals often changes a share by 10 to 60% of itself, and typically moves a centre by 0.1 eV, or by 0.3 for an early metal's d and 0.7 for a metal's p."}, "notes": ["Our DFT code projects the states on free atoms' orbitals, made orthogonal by Löwdin's method, and our own script averages over energy, so counts and shares are approximate.", "A shell's centre is the mean energy of the middle 80% of its filled states, over all its element's atoms, and its marks are the means around their 10% and 90% points. Its count includes its share of the bonds, so a formally empty shell has one too.", "What a shell has below the lowest energy that is counted, as in the 2s bands of N, O and F, is left out, so its count can be short.", "Energies are from the valence-band top, and states are counted down to −12 eV. A shell may have gaps between its marks, so its centre is a mean and needn't be a level. Weight in a distant band can pull a mark far out, and the centre too.", "The shares of the highest filled and the lowest empty state are means over any states that are degenerate with them. Those within 0.3 eV can differ, since a flatter band nearby can outweigh that state.", "The rest of the states lies in shells that aren't named, such as most elements' outer s, or in no orbital, as between the atoms. Most metals' empty p shells aren't projected on, so their neighbours' counts and shares take in part of that weight.", "The empty d shell of Ca is projected on for the shares, and not for the counts.", "The d shell of Ca is wide enough to take in part of the neighbours' states, so its weight in the filled states can be too high.", "The remaining notes are on the crystal's structure and ground state.", "The gap in r²SCAN is typically 20 to 30% too narrow, by our tests."], "values": {"filled_shells": {"H 1s": {"electrons_per_atom": 0.4, "centre_eV": -7.55, "lower_mark_eV": -8.6, "upper_mark_eV": -2.3}, "S 3p": {"electrons_per_atom": 2.1, "centre_eV": -5.22, "lower_mark_eV": -7.0, "upper_mark_eV": -0.2}, "O 2p": {"electrons_per_atom": 5.0, "centre_eV": -3.49, "lower_mark_eV": -7.2, "upper_mark_eV": -0.9}}, "shares_within_0.3_eV_of_the_valence_band_top_percent": {"O 2p": 59, "S 3p": 19, "Ca 3d": 3, "H 1s": 2, "the rest": 17}, "shares_within_0.3_eV_of_the_conduction_band_bottom_percent": {"S 3p": 38, "Ca 3d": 15, "O 2p": 15, "H 1s": 1, "the rest": 31}, "shares_of_the_highest_filled_state_percent": {"O 2p": 58, "S 3p": 22, "Ca 3d": 3, "H 1s": 1, "the rest": 17}, "shares_of_the_lowest_empty_state_percent": {"S 3p": 38, "Ca 3d": 15, "O 2p": 13, "H 1s": 2, "the rest": 33}}, "structure": {"cell": {"a": 10.741, "b": 6.376, "c": 9.866}, "sites": [["Ca", "8d", 0.1442, 0.0204, 0.1295], ["H", "8d", 0.0463, 0.3576, 0.309], ["S", "8d", 0.1302, 0.3347, 0.8818], ["O", "4c", 0, 0.2612, 0.25], ["O", "8d", 0.0506, 0.1377, 0.9022], ["O", "8d", 0.2105, 0.283, 0.7587], ["O", "8d", 0.2164, 0.327, 0.0043]], "relaxed_in": "r²SCAN", "starting_structure": "a measured one from the Crystallography Open Database"}, "ground_state": {"method": "r²SCAN", "program": "our DFT code", "energy_above_hull_meV_per_atom": 62, "magnetic_order": "none"}, "run_times": {"this_property": ["Our DFT code, r²SCAN single point with density of states, 2 runs (52 atoms, 36 k-points, 324-point k-mesh for the density of states): 85 s to 1.7 min each on 16 vCPUs (AMD EPYC).", "Of these, the runs added for the analysis of the shells (methods run: r²SCAN) used 23 vCPU-minutes.", "Of these, the runs added for the analysis of the band edges (methods run: r²SCAN) used 27 vCPU-minutes.", "A calculation may also rest on runs that weren't added for it."]}}